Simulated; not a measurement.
{"formula": "La2YCoBi", "space_group": "P4/mmm", "property": "relaxed structure and formation energy", "method": {"name": "r²SCAN+rVV10", "program": "our DFT code"}, "notes": ["A learned potential took the relaxation's first steps, and DFT finished it. No distortion of lower symmetry was looked for, except any that an order of spins or orbitals brings, so the crystal may be unstable against one.", "The values with spin–orbit coupling rest on a further run, with no atom moved. All the others leave it out. In our tests on six compounds, our DFT code and VASP differed by 0.01 eV per atom on average in the coupling's effect on the formation energy.", "The hull is built from a list of measured and predicted phases of these elements, in the same method. Most of those were relaxed by a learned potential and then loosely by DFT, which in a few left the potential's cell as it was.", "In our tests the cohesive energies of 22 transition metals missed by 0.4 eV per atom on average, and a compound carries its elements' errors in proportion.", "Without spin–orbit coupling, which lowers free atoms of Tl, Pb, Bi and Po, the cohesive energy is too high.", "The states at the Fermi level are averaged over about 0.1 eV.", "Our list of phases has no other structure of this formula, so none was compared.", "r²SCAN puts the magnetic metals Cr, Fe and Co too low in energy beside many of their compounds, so one that has been made can seem unstable, most of all where that element is among its competing phases. In our tests, the formation energies of CoSb, Co₂P, Zr₂Co, HfCo₂, FeGe, FeSi and Cr₃Si lay about 0.1 to 0.2 eV per atom above measured ones, but those of Pt's alloys with Cr or Fe (CrPt₃, FePt, FePt₃ and Fe₃Pt) lay about as far below."], "structure": {"cell": {"a": 5.057, "c": 5.54}, "sites": [["La", "2e", 0, 0.5, 0.5], ["Y", "1a", 0, 0, 0], ["Co", "1b", 0, 0, 0.5], ["Bi", "1c", 0.5, 0.5, 0]], "relaxed_in": "r²SCAN+rVV10", "before_relaxation": {"source": "a calculated one from the Alexandria database", "space_group": "P4/mmm", "cell": {"a": 5.159, "c": 5.516}, "sites": [["La", "2e", 0, 0.5, 0.5], ["Y", "1a", 0, 0, 0], ["Co", "1b", 0, 0, 0.5], ["Bi", "1c", 0.5, 0.5, 0]]}}, "values": {"formation_energy_eV_per_atom": -0.505, "energy_above_hull_meV_per_atom": 91, "cohesive_energy_eV_per_atom": 4.57, "band_gap_eV": 0.0, "states_at_fermi_level_per_eV_per_atom": 0.77, "unenhanced_sommerfeld_coefficient_mJ_per_K2_per_mol_of_atoms": 1.81, "density_g_per_cm3": 7.44, "volume_Å3_per_atom": 28.34, "magnetic_order": "none", "formation_energy_with_spin_orbit_eV_per_atom": -0.487, "band_gap_with_spin_orbit_eV": 0.0, "states_at_fermi_level_with_spin_orbit_per_eV_per_atom": 0.78, "dimensions_of_bonding": 3, "is_polar": false, "nearest_neighbours_Å": {"La–Co": 2.53, "Y–Co": 2.77, "Y–Bi": 3.58}, "neighbours": {"La": "2 Co at 2.53 Å (180° apart), 4 La at 3.58 Å, 4 Y at 3.75 Å and 4 Bi at 3.75 Å", "Y": "2 Co at 2.77 Å (180° apart), 4 Bi at 3.58 Å and 8 La at 3.75 Å", "Co": "4 La at 2.53 Å and 2 Y at 2.77 Å", "Bi": "4 Y at 3.58 Å and 8 La at 3.75 Å [cuboctahedron]"}, "lowest_mixture_of_other_formulas": [{"formula": "La2Bi", "space_group": "I4/mmm", "share_of_atoms": 0.6, "formation_energy_eV_per_atom": -0.93, "structure_is_from": "the Materials Project"}, {"formula": "YCo", "space_group": "R-3m", "share_of_atoms": 0.4, "formation_energy_eV_per_atom": -0.096, "structure_is_from": "the Materials Project"}], "energy_above_that_mixture_meV_per_atom": 91}, "notes_on_the_results": {"notes": ["The formation energy is relative to double hcp La, hcp Y (ferromagnetic in r²SCAN+rVV10, unlike the real metal; the moments lower that metal by about 40 meV per Y atom), ferromagnetic fcc Co (lower in r²SCAN+rVV10 than its usual form) and rhombohedral Bi.", "Weak moments appear on a coarse mesh of k-points, but not on the finest."], "on_the_method": {"known_error": "On compounds with a large volume per atom in our tests, it missed measured formation enthalpies by 0.06 eV per atom and volumes by 1.7% on average. Its competing phases and elements may have used any of our builds. Put on one zero, their energies agreed within 0.13 meV per atom in nine of ten, but about one magnetic run in fifty ended in another state."}}, "run_times": {"relaxation_and_ground_state": ["The learned potential PET-OMat, first guess at the structure, which DFT may not use (5 atoms): 10 s on 4 vCPUs (AMD EPYC).", "Our DFT code, r²SCAN+rVV10 single point, 5 runs (5 atoms): from 7 s (250 k-points, light settings) to 29 s (588 k-points, spin-polarised) on 4 vCPUs, summing to 83 s.", "Our DFT code, r²SCAN+rVV10 relaxation, 2 runs (5 atoms): 9 s (588 k-points, 4 steps) and 17 s (250 k-points, spin-polarised, 6 steps) on 16 vCPUs (AMD EPYC).", "Our DFT code, r²SCAN+rVV10 single point with band energies (5 atoms, 320 k-points, bands at 165 k-points): 15 s on 4 vCPUs (Intel Xeon).", "Our DFT code, r²SCAN+rVV10 single point with density of states (5 atoms, 128 k-points, 1,024-point k-mesh for the density of states): 14 s on 4 vCPUs (Intel Xeon).", "Our DFT code, r²SCAN+rVV10+SOC single point with density of states (5 atoms, 128 k-points, 1,024-point k-mesh for the density of states): 11 s on 16 vCPUs (AMD EPYC).", "Together these used 18 vCPU-minutes."]}}